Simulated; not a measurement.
{"formula": "ZnVF6", "space_group": "C2/m", "property": "magnetic ordering temperature, exchange couplings and magnons", "method": {"name": "r²SCAN+U (U = 1 eV on V) fit to collinear orders' energies, with a classical Monte Carlo", "program": "The DFT code and UppASD 6.0.2", "known_error": "On oxides and fluorides with a U it was mostly too low, and came within a quarter of the measured ordering temperature for 7 of 9 in our first test but only 1 of 11 in a second, where it gave 0.1 to 2 times the measured one, and it was far too high for a ferromagnetic iodide."}, "notes": ["These values belong to the calculated collinear order, which may well not be the real one, and another order would have others.", "The couplings are from the energies of collinear orders, with the relaxed crystal held. 20 runs were made, in cells of up to 32 atoms. The k-meshes have 24 to 60 points.", "The Curie–Weiss temperature is much rougher than an ordering temperature, and can have the wrong sign where couplings compete.", "A coupling's neighbours are the number of such pairs that an atom of its first site has, on average.", "With the same couplings, quantum spins S would have mean-field and Curie–Weiss temperatures (S + 1)/S times as large as these classical ones.", "With a U the couplings and magnons may still be too strong. Classical spins order too low, which can hide that in the temperature.", "The remaining notes are on the crystal's structure and ground state.", "In our tests on five chlorides and bromides, the gap in r²SCAN with a U was up to 1.5 eV too narrow. We have tested no fluoride, whose gap may be several eV too narrow.", "r²SCAN+U can choose the wrong magnetic order, or give one to a crystal that really has none.", "A U can give moments to a compound with one d electron that really has none, as it does the metal SrVO₃, and VO₂, whose ions really pair."], "caution": "The crystal's structure or ground state is in some doubt; see the notes after the results.", "values": {"curie_temperature_K": 2.1, "mean_field_temperature_K": 2.8, "curie_weiss_temperature_K": 2.8, "model_keeps_the_order": true, "magnon_bandwidth_meV": 2.5, "spin_wave_stiffness_meV_Å2": 5.9, "exchange_stiffness_pJ_per_m": 0.02, "mean_spins_with_what_they_induce_μB": {"V": 1.0}, "chief_couplings": [{"pair": "V–V", "distance_Å": 5.16, "neighbours": 2, "J_meV": 0.07}, {"pair": "V–V", "distance_Å": 5.26, "neighbours": 4, "J_meV": 0.12}, {"pair": "V–V", "distance_Å": 5.28, "neighbours": 4, "J_meV": 0.04}, {"pair": "V–V", "distance_Å": 5.5, "neighbours": 2, "J_meV": -0.02}, {"pair": "V–V", "distance_Å": 7.36, "neighbours": 2, "J_meV": 0.0}, {"pair": "V–V", "distance_Å": 7.54, "neighbours": 4, "J_meV": 0.0}]}, "structure": {"cell": {"a": 8.975, "b": 5.497, "c": 5.164, "beta": 124.89}, "sites": [["Zn", "2a", 0, 0, 0], ["V", "2d", 0, 0.5, 0.5], ["F", "4i", 0.2592, 0, 0.1456], ["F", "8j", 0.0549, 0.2604, 0.3198]], "relaxed_in": "r²SCAN+U (U = 1 eV on V)", "starting_structure": "a calculated one from the Alexandria database"}, "ground_state": {"method": "r²SCAN+U", "program": "dft", "energy_above_hull_meV_per_atom": 5, "magnetic_order": "ferromagnetic", "kind_of_order_is_decided_in_this_method": false}, "notes_on_the_results": {"notes": ["They are fitted to E = −Σ J e·e over pairs of unit vectors, so a positive J favours parallel spins. There are 7 couplings, out to 9.0 Å, which take in those of longer bonds. Of the couplings, 1 is too small to tell from none, and taken as none. The fit misses the energies by 0.00 meV per spin, where those energies span 0.63 meV per spin.", "All of one atom's couplings add up to: V +0.72 meV.", "In the model this order is stable against every small turn, so no spiral, canting or other order lies lower.", "The magnons are from linear spin-wave theory without anisotropy. Their stiffness is the geometric mean of three principal values that run from 3.4 to 11 meV Å².", "The remaining notes are on the crystal's structure and ground state.", "The crystal lies 5 meV per atom above another structure of this formula, one from the Materials Project in space group P-1.", "The magnetic order is undecided, since the lowest states are too close to rank with confidence."]}, "run_times": {"this_property": ["r²SCAN+U single point, 14 runs (spin-polarised): from 7 s to 26 s (both of those: 32 atoms, 24 k-points) on 16 vCPUs, summing to 2.8 min.", "r²SCAN+U single point, 6 runs (16 atoms, spin-polarised): from 10 s (48 k-points) to 16 s (54 k-points) on 4 vCPUs, summing to 76 s.", "UppASD, classical Heisenberg Monte Carlo temperature scan with the model's ground state and spin waves (1 spin and 9 couplings per cell, supercells of some thousands of spins): 22 s on 16 vCPUs (AMD EPYC).", "Together these used 56 vCPU-minutes."]}}